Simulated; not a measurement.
{"formula": "Y4InSnN2", "space_group": "P-6m2", "property": "Bader charges", "method": {"name": "r²SCAN, with Bader's analysis of the density", "program": "our DFT code", "known_error": "In our tests on over 100 crystals, our DFT code's and VASP's mean charges of an element differed by 0.01 e in the median, and by about 0.3 e at most, in perchlorates, where our DFT code's match a calculation with all the electrons."}, "notes": ["A Bader charge is not an oxidation state: in a salt it's usually smaller, and in an alloy it also counts how the atoms share the space.", "Our own script averages the atoms' charges, and gives any maximum of the density on a bond between two like atoms of a non-metal or metalloid to those atoms.", "Electrons between the atoms, as in an electride, count as an atom's unless the density has a maximum there.", "The values leave out spin–orbit coupling."], "structure": {"cell": {"a": 3.539, "c": 15.494}, "sites": [["Y", "2g", 0, 0, 0.3379], ["Y", "2h", "1/3", "2/3", 0.1672], ["In", "1a", 0, 0, 0], ["Sn", "1d", "1/3", "2/3", 0.5], ["N", "2i", "2/3", "1/3", 0.2535]], "relaxed_in": "r²SCAN", "starting_structure": "a calculated one from the Open Quantum Materials Database"}, "values": {"mean_charges_e": {"Y": 1.65, "In": -1.27, "Sn": -1.23, "N": -2.06}, "mean_basin_volumes_Å3": {"Y": 15.8, "In": 36.3, "Sn": 35.1, "N": 16.7}}, "ground_state": {"method": "r²SCAN", "program": "our DFT code", "energy_above_hull_meV_per_atom": 118, "magnetic_order": "none"}, "run_times": {"this_property": ["Our DFT code, r²SCAN single point with Bader charges (8 atoms, 784 k-points): 23 s on 4 vCPUs (AMD EPYC)."]}}